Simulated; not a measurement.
{"film": "amorphous In–Ga oxide (In:Ga = 1:2)", "defect": "one added H", "method": "Plane-wave PAW DFT in VASP 6.6.1, with the potentials In_d, Ga_d_GW, Zn, O and H, at 450 eV, in a periodic amorphous cell of about 72 metal atoms, made self-consistent at the one k-point (¼, ¼, ¼). Each run begins with a rough one in PBEsol, which in a charged cell gives a BRMIX warning, as it starts from neutral atoms. Every run is a single point at a structure that r²SCAN relaxed in our DFT code, in a cell that a learned potential had quenched. A defect's structure is a minimum from a search about one site. It needn't be the lowest there, nor its charge the stable one. The cell has one defect for about 100 O, and a uniform background cancels any charge. Its O are matched to the perfect film's by the least movement, which also names any vacant site, and a distance from the defect is from the nearest of that site and its H. r²SCAN and LAK are meta-GGAs, and HSE06 is a screened hybrid. A quadrupole coupling, as NMR sees it, is C_Q = eQV_zz/h, where V_zz is the largest principal value in size of the electric field gradient at the nucleus, with the atoms at rest and no spin. η is that tensor's asymmetry, from 0 to 1, and near 1 the sign of C_Q means little. Q is 2.85783 for ²H, −25.58 for ¹⁷O, 772 for ¹¹⁵In, 107 for ⁷¹Ga and 122 for ⁶⁷Zn, in mb (Pyykkö, Mol. Phys. 116, 1328, 2018), the last good to 8%. The cores are frozen, so their polarisation is left out. The atoms described are any H, any hydroxyl's O, the nearest metal to any H on metal and, where electrons are trapped, the nearby metal or pair of metals whose spheres gain most s electrons in r²SCAN. Beside an H, those must also match the metals that hold the electrons in our DFT code. If that leaves no O or no metal, the most changed one is added, which is that within 4 Å whose 1s level the defect moves most, up or down. In, Ga and Zn count as bonded to O within 2.65, 2.35 and 2.5 Å, and to H within 2.45, 2.2 and 2.25, and H to O within 1.3.", "film's_making": "The film is modelled by 8 cubic, periodic and stoichiometric cells of 180 atoms, with no surface and no hydrogen of their own. A learned potential cooled each from a melt, at 10 K/ps from 1,900 to 700 K, at no pressure. r²SCAN relaxed the cells to zero pressure, though a cube keeps a shear stress of about 1 GPa, and aged them: it put a vacancy (neutral, and +2) or a proton at each O, or a hydride beside each metal atom, relaxed, undid that and relaxed again, and kept any form that was over 0.04 eV lower with no O–O or metal–metal bond. A wider search can still find lower ones. A sputtered or ALD film isn't made so, and its structure may differ.", "known_errors": "Against PySCF's r²SCAN with all electrons in 11 small molecules, the gradients at In, Ga and Zn were on average 10 to 12% too small with the usual potentials, and 2 to 4% with semicore ones, which free the next s and p shells. With either they were about 4% too small at O, and 3% too large at H. In four cells of amorphous InGaZnO₄, semicore potentials raised In's by 10%, Ga's by 9% and Zn's by 4%. No value here is corrected for that. In five defects' cells with the usual potentials, a cutoff of 600 eV or four k-points moved an element's in r²SCAN by under 1% on average. No larger cell was tried, and no second code has repeated a film.", "lab_check": "Against seven measured couplings of Zn, Ga and O in crystalline oxides and hydroxides, r²SCAN's median miss was 20%, which misses our bar of 15%, LAK's 20% and HSE06's 18%. r²SCAN's were 20 to 26% too small at three Ga, 43% at the one Zn, and up to 17% too large at three O. With semicore potentials, which we tried afterwards, its median miss was 18%. We found none at In or H, or in a film.", "series": "Quadrupole couplings: added H atoms in amorphous In–Ga oxide (In:Ga = 1:2)", "cell": {"name": "cell 7, site 105", "atoms_with_no_defect": "In24 Ga48 O108", "side_Å": 13.11, "film's_density_g/cm³": 5.82}, "charge": "−1", "hydrogen_is": "H on metal", "atoms_within_4_Å_of_the_defect_or_described_below,_by_their_numbers_in_this_cell,_xyz_in_Å": "H 180: 0.00 0.00 0.00; Ga 46: -0.11 -0.22 -1.53; O 152: 1.17 1.62 1.71; In 8: -0.86 2.28 1.11; O 74: -1.45 2.11 -1.03; O 97: -1.07 0.63 2.49; Ga 67: 0.75 0.05 2.71; O 84: 1.32 -1.14 -2.25; O 88: -1.72 -0.95 -2.10; O 157: 0.15 1.07 -2.89; O 105: 2.52 -0.78 2.00; O 86: 0.43 -1.85 2.84; Ga 29: 2.64 -1.90 -1.30; O 146: -2.56 -2.40 0.54; Ga 30: -3.12 -1.41 -0.95; Ga 57: 1.87 -2.53 1.87; O 90: -3.68 0.27 -0.51; O 161: 2.06 -3.16 0.07; Ga 24: -0.44 2.82 -2.63; Ga 45: -3.23 1.88 -1.43", "about_this_form": ["This form came from a search for H on metal, which usually isn't the lowest at this charge: in r²SCAN a hydroxyl beside a metal–metal bond is often lower.", "The film doesn't go back once this defect is undone, so its changes include a lasting rearrangement."], "nuclei": [{"nucleus": "²H of atom 180", "is": "an H on metal", "neighbours_(and_how_many_O_each_metal_has)": "Ga at 1.55 Å (3 O); nearest O at 2.63 and 2.76 Å", "C_Q_MHz": {"r²SCAN": 0.079, "LAK": 0.083, "HSE06": 0.08}, "η": {"r²SCAN": 0.11, "LAK": 0.11, "HSE06": 0.11}}, {"nucleus": "¹⁷O of atom 161", "is": "the most changed O within 4 Å", "neighbours_(and_how_many_O_each_metal_has)": "Ga at 1.92 Å (4 O), Ga at 1.95 Å (4 O), Ga at 2.03 Å (5 O), In at 2.59 Å (6 O)", "from_the_defect_Å": 3.77, "in_the_perfect_film": "Ga at 1.89 Å (4 O), Ga at 1.93 Å (4 O), Ga at 2.09 Å (6 O), In at 2.45 Å (6 O)", "moved_from_there_Å": 0.18, "in_the_perfect_film_in_r²SCAN": {"C_Q_MHz": 3.3, "η": 0.74}, "C_Q_MHz": {"r²SCAN": 3.9, "LAK": 3.65, "HSE06": 4.06}, "η": {"r²SCAN": 0.6, "LAK": 0.64, "HSE06": 0.57}}, {"nucleus": "⁷¹Ga of atom 46", "is": "the nearest metal to an H on metal", "neighbours": "O at 1.85, 1.85 and 1.89 Å; H at 1.55 Å; nearest metal Ga at 3.00 Å", "from_the_defect_Å": 1.55, "in_the_perfect_film": "O at 1.76, 1.83, 1.87 and 1.92 Å; nearest metal Ga at 3.00 Å", "moved_from_there_Å": 0.29, "in_the_perfect_film_in_r²SCAN": {"C_Q_MHz": 19.2, "η": 0.97}, "C_Q_MHz": {"r²SCAN": -24.1, "LAK": -23.8, "HSE06": -24.8}, "η": {"r²SCAN": 0.97, "LAK": 0.98, "HSE06": 0.96}}], "other_atoms_within_4_Å": {"columns": "the atom (and its neighbours), its distance from the defect in Å, C_Q in MHz in the perfect film in r²SCAN, the same here in r²SCAN, LAK and HSE06, and η here in r²SCAN", "rows": ["O 152 (InGa2) 2.63 4.17 4.77 4.45 4.93 0.51", "In 8 (6 O) 2.68 165 -176 -172 -185 0.81", "O 74 (InGa2) 2.76 4.44 6.39 6.13 6.53 0.44", "O 97 (In2Ga) 2.78 4.22 4.35 4.05 4.49 0.14", "Ga 67 (5 O) 2.82 15.6 16.4 16.4 16.7 0.62", "O 84 (Ga2) 2.85 -6.94 4.96 4.61 5.17 0.90", "O 88 (InGa2) 2.87 5.94 4.58 4.26 4.78 0.26", "O 157 (Ga3) 3.08 6.33 5.34 4.95 5.55 0.51", "O 105 (Ga3) 3.31 4.47 4.96 4.63 5.13 0.79", "O 86 (Ga3) 3.41 6.16 6.30 5.96 6.46 0.34", "Ga 29 (4 O) 3.50 -21.6 -21.0 -21.0 -22.0 0.56", "O 146 (InGa2) 3.55 4.61 5.05 4.77 5.15 0.27", "Ga 30 (4 O) 3.56 20.4 18.6 18.6 19.1 0.71", "Ga 57 (4 O) 3.67 -15.8 -14.4 -14.4 -15.0 0.75", "O 90 (Ga3) 3.73 4.74 4.63 4.25 4.85 0.77", "Ga 24 (5 O) 3.89 -20.9 -24.4 -24.7 -25.3 0.73", "Ga 45 (4 O) 4.00 26.1 -21.2 -21.3 -22.3 0.97"]}, "run_times": ["r²SCAN ground state, with core levels and field gradients, in VASP, 2 runs (180 to 181 atoms): 566 to 999 s each on 16 vCPUs (AMD EPYC, Intel Xeon).", "LAK ground state, with core levels and field gradients, in VASP (181 atoms): 877 s on 16 vCPUs (AMD EPYC).", "HSE06 ground state, with core levels and field gradients, in VASP (181 atoms): 3,154 s on 16 vCPUs (Intel Xeon)."]}